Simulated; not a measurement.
{"formula": "Ni4Pt5", "space_group": "I4/mmm", "property": "magnetic moments under pressure", "method": {"name": "r²SCAN, from cells of slightly less and more volume with the shape and atoms relaxed, at 0 K", "program": "dft", "known_error": "In our tests of r²SCAN on three strongly magnetic metals, the net moment's fall with pressure was within 12% of the measured one in two of them, but three times too small in YFe₂, and in 29 crystals whose d ln m/d ln V was 1 or more, another meta-GGA found no magnetic order in half, and typically differed by a factor of two in the rest."}, "notes": ["The values leave out spin–orbit coupling.", "The remaining notes are on the crystal's structure and ground state.", "r²SCAN can give a metal moments that are too large, or that the real one lacks, and can choose the wrong order."], "caution": "Some of these results are doubtful; see the notes after them.", "values": {"log_moment_slope_with_log_volume": 0.86, "hydrostatic_bulk_modulus_GPa": 236}, "structure": {"cell": {"a": 8.08, "c": 3.707}, "sites": [["Ni", "8h", 0.3325, 0.3325, 0], ["Pt", "2a", 0, 0, 0], ["Pt", "8i", 0.3255, 0, 0]], "relaxed_in": "r²SCAN", "starting_structure": "a calculated one from the Alexandria database"}, "ground_state": {"method": "r²SCAN", "program": "dft", "energy_above_hull_meV_per_atom": 41, "magnetic_order": "ferromagnetic"}, "notes_on_the_results": {"notes": ["With 2% less and more volume (steps of 0.02 in ln V), and the shape and atoms relaxed, in the same magnetic order, the pressure changes by +4.96 and −4.48 GPa, which is a bulk modulus of 236 GPa. Each 1% of volume changes a by 0.31% and c by 0.39%.", "The integral of the spin density's size, which is 0.70 μB per atom, changes by −1.77% when squeezed and by +1.68% when stretched, so d ln m/d ln V is 0.86. The net moment changes by −0.086 and +0.082 μB per formula unit.", "Its elastic constants didn't settle whether the structure is mechanically stable, and these results are for it with its symmetry kept."]}, "run_times": {"this_property": ["r²SCAN relaxation in a fixed cell, 7 runs (9 atoms, 1,029 k-points, spin-polarised): from 18 s (1 step) to 45 s (3 steps) on 16 vCPUs (AMD EPYC), summing to 3.3 min."]}}